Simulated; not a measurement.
{"formula": "C6H10EuN3O11P2", "space_group": "C2/c", "property": "lattice thermal conductivity", "of": {"temperature_K": 600}, "method": {"name": "the phonons' Boltzmann equation with three-phonon, four-phonon and isotope scattering but none by spins, and wave-like tunnelling between branches, on forces from r²SCAN+rVV10", "program": "The DFT code, phono3py 4.13 and FourPhonon 1.3, with our own scripts for the force constants", "known_error": "In our tests near 300 K, some in PBEsol, crystals that were too anharmonic for this method or had imaginary modes came out at 0.3 to 4 times the measured value."}, "notes": ["An element's sites are numbered in the order in which the structure lists them.", "Wavevectors q are in the reciprocal axes of the conventional cell.", "The remaining notes are on the crystal's structure and ground state.", "r²SCAN puts Eu's filled 4f levels too high, which narrows the gap of a compound of divalent Eu or closes it, and its volume can be 5% too small. It also binds trivalent Eu too weakly, by about 0.6 eV for each Eu atom beyond its usual error, in our test against measurement.", "Beside the open 4f shell of trivalent Ce, Eu or Yb, the gap in r²SCAN+rVV10 usually opens at the 4f levels, and was 4 to 8 times too narrow in our tests on five oxides.", "r²SCAN+rVV10 can choose the wrong magnetic order, or give one to a crystal that really has none."], "caution": "Some of these results are doubtful; see the notes after them.", "values": {"conductivity_W_per_m_K": null}, "structure": {"cell": {"a": 13.621, "b": 10.702, "c": 9.959, "beta": 108.31}, "sites": [["Eu", "4e", 0, 0.1346, 0.25], ["C", "8f", 0.1416, 0.2377, 0.9236], ["C", "8f", 0.1796, 0.2555, 0.697], ["C", "8f", 0.1815, 0.2365, 0.0815], ["P", "8f", 0.1549, 0.0999, 0.6197], ["O", "4e", 0, 0.5371, 0.25], ["O", "8f", 0.0649, 0.3609, 0.3462], ["O", "8f", 0.0772, 0.0354, 0.6741], ["O", "8f", 0.1166, 0.2244, 0.1447], ["O", "8f", 0.1294, 0.1144, 0.4618], ["O", "8f", 0.2386, 0.4723, 0.3188], ["N", "4e", 0, 0.4223, 0.25], ["N", "8f", 0.2182, 0.2507, 0.8511], ["H", "8f", 0.0871, 0.3157, 0.8932], ["H", "8f", 0.0976, 0.1513, 0.89], ["H", "8f", 0.1084, 0.3103, 0.6644], ["H", "8f", 0.1822, 0.4353, 0.3476], ["H", "8f", 0.2364, 0.3027, 0.6583]], "relaxed_in": "r²SCAN+rVV10", "starting_structure": "a measured one from the Crystallography Open Database"}, "ground_state": {"method": "r²SCAN+rVV10", "program": "dft", "energy_above_hull_meV_per_atom": 301, "magnetic_order": "antiferromagnetic"}, "notes_on_the_results": {"notes": ["The conductivity isn't settled, since the calculation gives its phonons a mean width of 41.1% of their frequencies, counting none as over 100%, which is too wide for the method, whose limit is 8%. That width may be the method's error, since the crystal has stiff bonds, with phonons up to 3402 cm⁻¹, and where such bonds swing, as in a molecular ion, this method can overstate four-phonon scattering. Without four-phonon scattering, whose calculated rates are unsure once they are so high, the mean width would be 6.9%. The fitted force constants give no imaginary phonon.", "The solution itself came to 1.98 W/(m K), as a mean over directions. That and the figures below may be far off, and count as no values. In our tests, crystals that were too anharmonic mostly came out at 0.4 to 0.9 times their measured conductivities, but CuI at 4 times. The force constants were fitted to the forces in 36 randomly displaced supercells, with Born charges found by perturbation theory with PBEsol+U, on the crystal as relaxed in that, with a U of 8.8 eV on Eu.", "By direction, the solution came to 2.34 W/(m K) along a, 2.12 along b and 1.45 along c.", "The forces are those of the antiferromagnetic state that was calculated, at 0 K. Its spins then have less symmetry than the crystal, so the fit averages the force constants over their domains, and misses the harmonic forces by 0.4%. Heat that the spins carry is left out, and so is their scattering of phonons. That scattering would lower the lattice's part, above all where the spins are disordered. In our test at 300 K, MnF₂, MnO and MnTe, and NiO and Fe₂O₃ with a U, came out at 0.7 to 1.4 times their measured conductivities, but Cr₂O₃ at 3.4 times.", "The heat capacity is 2.72 MJ/(m³ K). In displacements as large as classical thermal motion's, the cubic forces are 18% of the harmonic ones. The strongest bonds set that figure, which says little of a loosely held atom. Over all the modes, most of which carry little heat, the phonons' widths are on average 41.1% of their frequencies, and would be 6.9% without four-phonon scattering. Four-phonon collisions make 64% of the scattering of those that carry the heat.", "Half of the heat is carried by phonons below 40 cm⁻¹, and nine tenths below 628, in a spectrum that reaches 3402 and whose widest gap runs from 1688 to 3023. Half is carried by free paths of over 0.57 nm, in modes that hold 0.44% of the heat capacity. Half is carried by phonons that are faster than 1.9 km/s, and half by those that live longer than 0.33 ps. These medians follow whichever modes still carry the heat, so more scattering can raise them.", "By frequency, in steps of 200 cm⁻¹ from zero, the shares of the heat are 83, 3, 4, 1, 0 and 6%, with 3% above 1200. By branch, counted from the lowest at each wavevector, the first 6 carry 19, 32, 9, 4, 2 and 1%, and the other 192 together 34%.", "These are the 8 modes with the largest shares of the heat on this mesh of 90 wavevectors, each with its number of equivalent wavevectors, its frequency, speed and lifetime, and their joint share: branch 2 at q = (0, 0, 1/5), ×2, 20 cm⁻¹, 2.9 km/s, 4.2 ps, 13.9%; branch 1 at q = (0, 0, 1/5), ×2, 14 cm⁻¹, 2.0 km/s, 5.5 ps, 8.2%; branch 2 at q = (0, 1/3, 0), ×2, 22 cm⁻¹, 1.9 km/s, 1.4 ps, 3.5%; branch 2 at q = (1/3, 1/3, 0), ×4, 40 cm⁻¹, 2.0 km/s, 0.82 ps, 3.3%; branch 2 at q = (1/3, 0, 0), ×2, 25 cm⁻¹, 3.3 km/s, 0.62 ps, 3.2%; branch 3 at q = (0, 0, 1/5), ×2, 36 cm⁻¹, 3.8 km/s, 0.46 ps, 2.5%; branch 1 at q = (0, 1/3, 0), ×2, 4 cm⁻¹, 1.8 km/s, 1.2 ps, 2.4%; branch 2 at q = (1/3, 0, −1/5), ×2, 28 cm⁻¹, 3.0 km/s, 0.45 ps, 2.0%. The modes nearest Γ also stand for the longer waves that the mesh misses, so their shares, and those of the lowest frequencies, depend on the mesh. The four-phonon rates are sampled at random, so the lifetime and share of a mode that is scattered mostly that way can be far off.", "It would be 9% higher without four-phonon scattering, the same with one isotope of each element, and the same by relaxation times. Tunnelling between modes gives 98% of it, or 1.9 W/(m K), which is left out of the shares of the heat above. In grains of 100 nm, whose walls scatter every phonon, it is 1.98 W/(m K), or 100% as much. That includes 1.9 W/(m K) of tunnelling, which was calculated again with the walls' scattering added to the modes' widths. Of the heat in those grains, tunnelling aside, half is carried below 40 cm⁻¹ and nine tenths below 641, and the lowest three branches carry 58%. With tunnelling, the conductivity within such a grain is 2.34 W/(m K) along a, 2.12 along b and 1.45 along c. Tunnelling isn't calculated again for the mean values without four-phonon scattering and with one isotope of each element, but is held at 1.9 W/(m K).", "By the fitted force constants, the lowest optical mode at Γ is 49 cm⁻¹, with 70% of its kinetic energy on O (43% on O1) and 11% on N; and the lowest mode of the waves that double the cell, at the zone-boundary point q = (1, 0, 0), is 27 cm⁻¹, moving the atoms mostly along b, with 42% of its kinetic energy on O (13% on O4 and 10% on O3), 34% on Eu and 11% on C. Under 40 cm⁻¹ the fit can be off by tens of cm⁻¹, and can hide a weak instability. A mode can be low because its atoms are heavy, so these shares needn't show which atom is held most loosely.", "At 600 K its phonons are strongly damped. Heat then also shifts their frequencies, which is left out, and can change the value by a third or more. The widths and the four-phonon share may be too high, and the conductivity too low, since the crystal has stiff bonds, with phonons up to 3402 cm⁻¹, and where such bonds swing, as in a molecular ion, this method can overstate four-phonon scattering. Hydrogen's zero-point motion is large, and its effect on the force constants is left out. In our test, r²SCAN gave LiH 1.5 times its measured conductivity, and NaH 3 times a pressed pellet's.", "A separate calculation of its harmonic spectrum, by frozen waves, found no imaginary mode at its own wavevectors.", "The remaining notes are on the crystal's structure and ground state.", "Its Eu has a moment of about 6 μB, which marks it as trivalent, or nearly so. The real trivalent ion has no moment in its ground state, since its orbital moment, which is left out here, cancels its spin. r²SCAN+rVV10 also puts its one empty majority-spin 4f level at or just above the Fermi level, which closes any real gap or makes it far too narrow.", "In its magnetic order, a distortion strains the crystal by up to 0.6% and shifts atoms by up to 0.05 Å, which is averaged out in the structure that is given."]}, "run_times": {"this_property": ["Drawing of randomly displaced supercells: 34 s on 4 vCPUs (Intel Xeon).", "r²SCAN+rVV10 single point, 35 runs (spin-polarised): from 3.5 min (528 atoms, 1 k-point) to 21 min (660 atoms, 2 k-points) on 16 vCPUs (Intel Xeon), summing to 6.5 h.", "r²SCAN+rVV10 single point, 3 runs (660 atoms, 2 k-points, spin-polarised): 8.9 to 20 min each on 32 vCPUs (Intel Xeon), summing to 38 min.", "r²SCAN+rVV10 single point, out of memory, 2 runs (660 atoms, 2×2×2 k-mesh, spin-polarised): 12 to 20 s each on 16 vCPUs (Intel Xeon).", "PBEsol+U single point, 3 runs (132 atoms, spin-polarised): from 38 s (12 k-points) to 5.1 min (40 k-points) on 16 vCPUs, summing to 6.6 min.", "PBEsol+U search for the lowest filling of the orbitals (132 atoms, 2 k-points, spin-polarised, light settings): 13 min on 16 vCPUs (Intel Xeon).", "PBEsol+U relaxation (132 atoms, 12 k-points, spin-polarised, 9 steps): 4.3 min on 16 vCPUs (Intel Xeon).", "PBEsol+U single point with band energies, 2 runs (132 atoms, 40 k-points, spin-polarised): 4.7 min (bands at 48 k-points) and 9.7 min (bands at 46 k-points) on 16 vCPUs (Intel Xeon).", "PBEsol+U DFPT permittivity and Born charges with their ground state (132 atoms, 12 k-points, 16-point k-mesh for the field's response in a reduced basis, spin-polarised): 44 min on 32 vCPUs (Intel Xeon).", "phono3py and FourPhonon, phonon Boltzmann transport with three-phonon scattering and randomly sampled four-phonon processes, after a fit of force constants to given forces (66 atoms, 90 three-phonon q-points): 50 min on 32 vCPUs (AMD EPYC).", "Together these used 185 vCPU-hours."]}}